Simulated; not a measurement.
{"material": "amorphous SiO₂/largely crystalline HfO₂ with an oxide layer of 50% Ta and 50% Y", "family": "dipole layers between amorphous silica and largely crystalline hafnia", "design": {"dopant": "Y", "codopant": "Ta", "share": 50}, "added_cations_1e14_per_cm2": {"Ta": 3.63, "Y": 3.63}, "method": "Learned potentials made this structure. NEP89 quenched the two films, and PET-MAD relaxed them, and then, with every mass set to 25 u, melted the middle of the stack at 5000 K, held it at 3200 K for 4.5 ps, cooled it to 1400 K in 9 ps and then to 100 K, and relaxed it. r²SCAN at 500 eV (PAW, Γ point, dipole correction) then relaxed it for up to 12 steps, towards 0.12 eV/Å. Atoms tagged 0 stayed where the potentials put them, and those tagged 2 moved as one body. The undoped stacks' and crystalline oxides' values were calculated beforehand in the DFT code, with the same PAW files. A threshold shift is the vacuum step of a blank, which is the same stack with a layer of HfO₂, less this stack's.", "check_against_measurements": "This method missed its check: for six elements, differences between mean shifts were 0.32 V off, where 0.25 was allowed and predicting no change gives 0.44. That supports a large change's direction, and not its size. The other quantities are unchecked. Measured with Y alone, in other stacks: −0.14 V for 0.1 nm of its oxide, and −0.22 V for 0.7 nm (Zheng et al., IEEE Transactions on Electron Devices, 2022).", "limits": "There is no silicon channel, gate metal or fixed charge, and the layer was put at the interface by hand. The potentials have no explicit long-range electrostatics. PET-MAD's energies favour large dipoles more than r²SCAN's do, so it probably exaggerates differences between layers. The slab's free faces can set its gap. The melt's height is fixed by an assumed volume for each oxide, which the added thickness mostly repeats.", "note": "This is one small glass. Its step scatters from glass to glass by 0.6 to 1.2 V, depending on the layer, so only the mean of many is a prediction. A state's shares are as the DFT code divides it among the atoms, and another division would give other shares.", "zero_of_the_shifts": "The blank only adds HfO₂ to HfO₂, which should shift nothing, yet its vacuum step lies 0.26 ± 0.05 V from that of the stack with no layer, for an unknown cause. So the zero of these shifts is unsure by about that much, and those from the blank were mostly more negative than the measured ones. This layer's mean shift is negative from the blank and positive from the stack with no layer, so the calculation doesn't show which way it moves a threshold.", "threshold_shift_of_all_cells_V": {"mean": -0.255, "standard_error": 0.076, "cells": 125, "mean_from_the_stack_with_no_layer": 0.014}, "r2SCAN": {"vacuum_step_hafnia_less_silica_eV": -1.285, "slab_gap_eV": 4.113, "highest_filled_state_shares": {"Si": 0.0, "O": 0.95, "Hf": 0.04, "Ta": 0.0, "Y": 0.0}, "lowest_empty_state_shares": {"Si": 0.0, "O": 0.37, "Hf": 0.07, "Ta": 0.53, "Y": 0.02}, "threshold_shift_V": -0.567, "largest_force_left_eV_per_angstrom": 0.475, "dopants": {"Ta": {"effective_coordination_number": 5.02, "oxygen_bond_angstrom": 1.938, "share_of_its_oxygens_on_Si": 0.22, "share_of_its_oxygens_on_Hf": 0.5}, "Y": {"effective_coordination_number": 5.18, "oxygen_bond_angstrom": 2.261, "share_of_its_oxygens_on_Si": 0.35, "share_of_its_oxygens_on_Hf": 0.6}}, "Si_O_Si_bridges": 43, "oxygens_on_one_Si": 10, "O_O_bonds": 0}, "structure_from_the_learned_potentials": {"cell_angstrom": [10.5, 10.5, 30.0], "elements": "Si Si Si O O O O O Si O O O O O O O O O Si O Si O O O Si O O O O O Si O Si O O Si Si O Si Si Si O O O Si O O O Si O O Si O Si Si O O O O O O O O Si O O O Si Si O Si Si Hf O O Hf Hf O Hf O O O O O O Hf O Hf O Hf Hf O O Hf Hf O O O O Hf O O Hf O O O O Hf Hf Hf O Hf O O O O O Hf O O O O O Hf O Hf Hf O Hf O O O Hf O Hf O O O O O Hf O O O Ta Ta Y O O O O O Y O O Y O O Ta O O O O Y O O Ta O", "tags": "101000110010010110110100101010110101100011110110011011010001100101011000122122212221121222221212122211121121112211112121112121221111222221211121111111111111111111111111", "positions_angstrom": [[5.412, 7.759, 11.629], [5.356, 6.507, 6.11], [5.514, 1.695, 9.442], [4.18, 5.397, 5.949], [1.628, 4.806, 5.877], [1.114, 8.47, 8.044], [4.871, 2.726, 10.505], [7.636, 4.166, 12.655], [8.049, 5.33, 6.322], [6.78, 2.412, 8.774], [9.69, 9.56, 12.969], [6.089, 2.103, 6.258], [2.906, 4.525, 8.173], [4.009, 0.389, 11.779], [0.042, 10.028, 6.245], [10.331, 2.184, 14.05], [6.291, 6.51, 12.158], [6.75, 5.894, 5.516], [2.79, 5.601, 9.398], [7.711, 10.17, 14.736], [1.043, 8.726, 6.452], [5.524, 7.936, 10.023], [2.514, 9.02, 5.892], [9.442, 9.755, 8.578], [0.584, 1.833, 9.702], [4.476, 9.098, 7.796], [3.842, 7.587, 11.977], [7.927, 3.803, 6.83], [1.497, 8.32, 12.967], [8.487, 1.21, 7.027], [0.273, 4.601, 10.515], [9.859, 1.586, 10.711], [0.017, 8.71, 9.202], [0.055, 4.155, 12.055], [3.513, 2.834, 6.236], [0.658, 9.498, 12.246], [9.114, 9.397, 14.523], [0.571, 7.324, 5.791], [4.574, 1.642, 6.609], [4.758, 7.742, 8.63], [2.623, 1.163, 11.683], [0.91, 3.409, 9.658], [6.103, 0.496, 10.366], [5.945, 9.154, 12.28], [0.358, 5.767, 6.23], [2.029, 1.205, 10.194], [0.595, 9.231, 10.642], [5.62, 6.753, 7.692], [9.351, 6.058, 8.756], [1.368, 5.791, 10.208], [9.276, 4.948, 9.928], [4.083, 9.208, 6.215], [3.72, 5.007, 10.607], [4.162, 3.748, 11.497], [9.804, 0.37, 7.449], [9.616, 7.427, 9.539], [4.896, 7.964, 5.491], [0.142, 5.61, 7.851], [4.504, 1.344, 8.214], [6.388, 1.154, 12.999], [5.002, 4.282, 12.765], [0.369, 1.413, 8.154], [4.37, 0.25, 5.791], [6.422, 5.114, 13.024], [9.456, 5.36, 5.495], [2.429, 5.879, 13.444], [3.315, 7.041, 8.796], [2.812, 7.406, 13.213], [5.628, 0.208, 11.905], [8.207, 6.273, 7.642], [3.06, 4.377, 6.55], [7.349, 2.369, 7.238], [6.512, 7.512, 19.098], [9.891, 5.174, 24.453], [6.394, 7.981, 24.509], [8.144, 10.133, 20.369], [1.144, 9.132, 24.078], [9.893, 10.424, 24.454], [8.142, 3.882, 24.082], [4.327, 0.932, 18.839], [1.143, 7.663, 22.687], [1.141, 5.138, 22.495], [2.892, 5.175, 24.449], [9.669, 5.297, 16.222], [8.264, 6.182, 18.914], [2.893, 1.299, 22.979], [1.29, 1.034, 18.967], [8.145, 9.132, 24.082], [6.39, 2.732, 24.509], [6.392, 1.296, 22.984], [1.142, 3.883, 24.077], [8.14, 2.411, 22.696], [8.261, 3.464, 18.718], [2.894, 6.549, 22.979], [8.108, 4.756, 20.304], [4.651, 10.388, 22.496], [4.502, 6.159, 18.636], [2.894, 7.985, 24.504], [4.648, 5.139, 22.497], [4.643, 3.882, 24.079], [0.855, 6.014, 18.676], [9.979, 6.264, 20.886], [1.129, 10.092, 20.403], [8.143, 7.662, 22.693], [8.228, 8.661, 18.813], [1.101, 8.605, 18.908], [8.142, 5.135, 22.499], [2.962, 7.685, 19.114], [9.875, 7.521, 19.313], [0.913, 4.65, 17.025], [4.645, 7.663, 22.691], [9.89, 1.296, 22.982], [9.887, 8.986, 20.723], [9.949, 3.712, 20.542], [6.305, 3.778, 20.334], [6.32, 6.263, 20.728], [8.142, 10.386, 22.499], [8.002, 6.321, 15.811], [6.392, 5.173, 24.456], [8.245, 0.896, 18.819], [2.829, 6.274, 20.707], [5.32, 9.808, 16.354], [1.141, 10.388, 22.495], [9.808, 2.183, 19.091], [9.896, 7.984, 24.505], [4.759, 10.126, 20.399], [4.646, 9.132, 24.08], [1.14, 2.411, 22.688], [1.123, 4.865, 20.394], [4.295, 3.434, 18.686], [6.496, 8.966, 20.638], [6.368, 0.995, 20.747], [6.394, 6.546, 22.983], [4.643, 2.413, 22.69], [9.892, 6.547, 22.981], [6.393, 10.422, 24.458], [2.894, 10.425, 24.448], [6.555, 6.958, 16.996], [2.891, 2.735, 24.503], [2.86, 3.667, 20.7], [4.602, 4.863, 20.253], [2.926, 1.076, 20.908], [9.893, 2.734, 24.506], [9.911, 1.006, 20.822], [0.536, 1.423, 15.66], [6.068, 0.588, 15.024], [4.368, 6.421, 16.355], [4.24, 0.355, 14.41], [2.894, 2.798, 12.18], [4.768, 8.64, 18.982], [2.922, 9.066, 20.61], [1.591, 3.128, 15.664], [6.373, 2.217, 18.681], [6.285, 1.938, 16.184], [6.526, 5.586, 14.612], [8.9, 2.475, 12.403], [10.081, 2.14, 17.025], [3.604, 8.031, 14.544], [2.905, 2.217, 19.337], [8.843, 7.857, 14.954], [2.158, 0.35, 16.098], [1.496, 0.394, 12.577], [10.189, 10.19, 15.426], [1.523, 3.997, 13.665], [3.194, 8.185, 17.051], [2.472, 5.507, 16.348], [3.534, 9.61, 15.753], [1.338, 3.48, 18.691]]}, "structure_after_r2SCAN": {"cell_angstrom": [10.5, 10.5, 30.0], "elements": "Si Si Si O O O O O Si O O O O O O O O O Si O Si O O O Si O O O O O Si O Si O O Si Si O Si Si Si O O O Si O O O Si O O Si O Si Si O O O O O O O O Si O O O Si Si O Si Si Hf O O Hf Hf O Hf O O O O O O Hf O Hf O Hf Hf O O Hf Hf O O O O Hf O O Hf O O O O Hf Hf Hf O Hf O O O O O Hf O O O O O Hf O Hf Hf O Hf O O O Hf O Hf O O O O O Hf O O O Ta Ta Y O O O O O Y O O Y O O Ta O O O O Y O O Ta O", "tags": "101000110010010110110100101010110101100011110110011011010001100101011000122122212221121222221212122211121121112211112121112121221111222221211121111111111111111111111111", "positions_angstrom": [[5.398, 7.761, 11.546], [5.356, 6.507, 6.11], [5.532, 1.652, 9.415], [4.18, 5.397, 5.949], [1.628, 4.806, 5.877], [1.114, 8.47, 8.044], [4.897, 2.653, 10.493], [7.586, 4.25, 12.634], [8.049, 5.33, 6.322], [6.78, 2.412, 8.774], [9.685, 9.422, 13.042], [6.089, 2.103, 6.258], [2.906, 4.525, 8.173], [3.998, 0.313, 11.58], [0.042, 10.028, 6.245], [10.304, 2.016, 13.868], [6.102, 6.459, 12.166], [6.75, 5.894, 5.516], [2.811, 5.593, 9.4], [7.654, 10.29, 14.649], [1.043, 8.726, 6.452], [5.631, 7.906, 9.957], [2.514, 9.02, 5.892], [9.442, 9.755, 8.578], [0.57, 1.862, 9.694], [4.476, 9.098, 7.796], [3.778, 7.747, 11.68], [7.927, 3.803, 6.83], [1.41, 8.081, 12.861], [8.487, 1.21, 7.027], [0.318, 4.637, 10.535], [9.81, 1.662, 10.663], [0.017, 8.71, 9.202], [0.136, 4.238, 12.094], [3.513, 2.834, 6.236], [0.622, 9.37, 12.262], [9.004, 9.379, 14.566], [0.571, 7.324, 5.791], [4.574, 1.642, 6.609], [4.758, 7.742, 8.63], [2.594, 1.059, 11.665], [0.956, 3.428, 9.695], [6.129, 0.408, 10.257], [5.965, 9.129, 12.216], [0.358, 5.767, 6.23], [1.947, 1.148, 10.204], [0.548, 9.218, 10.649], [5.62, 6.753, 7.692], [9.351, 6.058, 8.756], [1.396, 5.83, 10.203], [9.315, 4.948, 9.937], [4.083, 9.208, 6.215], [3.719, 4.923, 10.587], [4.131, 3.642, 11.467], [9.804, 0.37, 7.449], [9.614, 7.426, 9.528], [4.896, 7.964, 5.491], [0.142, 5.61, 7.851], [4.504, 1.344, 8.214], [6.317, 1.173, 12.839], [4.97, 4.121, 12.748], [0.369, 1.413, 8.154], [4.37, 0.25, 5.791], [6.295, 5.073, 13.026], [9.456, 5.36, 5.495], [2.855, 5.82, 13.22], [3.315, 7.041, 8.796], [2.882, 7.405, 12.976], [5.608, 0.155, 11.781], [8.207, 6.273, 7.642], [3.06, 4.377, 6.55], [7.349, 2.369, 7.238], [5.979, 7.734, 18.554], [9.421, 5.327, 23.913], [5.924, 8.134, 23.968], [7.667, 10.286, 19.852], [0.674, 9.285, 23.537], [9.423, 10.577, 23.914], [7.671, 4.034, 23.542], [3.857, 1.067, 18.335], [0.673, 7.815, 22.147], [0.671, 5.29, 21.955], [2.421, 5.327, 23.909], [9.32, 5.208, 15.78], [7.924, 6.302, 18.065], [2.423, 1.451, 22.439], [0.869, 1.146, 18.322], [7.674, 9.284, 23.542], [5.919, 2.884, 23.969], [5.922, 1.448, 22.444], [0.672, 4.035, 23.537], [7.67, 2.563, 22.155], [7.753, 3.644, 18.188], [2.423, 6.701, 22.439], [7.642, 4.966, 19.719], [4.181, 10.54, 21.956], [3.951, 6.252, 18.154], [2.423, 8.137, 23.964], [4.178, 5.291, 21.957], [4.173, 4.035, 23.539], [0.541, 6.181, 18.165], [9.449, 6.438, 20.284], [0.662, 10.263, 19.843], [7.673, 7.814, 22.153], [7.74, 8.796, 18.328], [0.636, 8.781, 18.349], [7.672, 5.288, 21.959], [2.457, 7.785, 18.6], [9.443, 7.726, 18.735], [0.496, 4.727, 16.626], [4.175, 7.815, 22.151], [9.42, 1.448, 22.442], [9.433, 9.151, 20.17], [9.426, 3.912, 20.037], [5.847, 3.956, 19.82], [5.959, 6.428, 20.123], [7.672, 10.538, 21.959], [7.669, 6.329, 15.861], [5.922, 5.325, 23.916], [7.77, 1.052, 18.315], [2.348, 6.415, 20.227], [5.179, 9.994, 16.223], [0.671, 10.54, 21.955], [9.294, 2.376, 18.59], [9.426, 8.136, 23.965], [4.264, 10.277, 19.89], [4.176, 9.285, 23.54], [0.67, 2.564, 22.148], [0.66, 5.013, 19.906], [3.818, 3.579, 18.155], [6.004, 9.158, 20.124], [5.891, 1.159, 20.227], [5.924, 6.698, 22.443], [4.173, 2.565, 22.15], [9.422, 6.7, 22.441], [5.923, 10.575, 23.918], [2.424, 10.577, 23.908], [5.936, 7.165, 16.58], [2.42, 2.887, 23.963], [2.413, 3.807, 20.195], [4.118, 4.982, 19.738], [2.407, 1.23, 20.364], [9.423, 2.886, 23.966], [9.483, 1.171, 20.278], [0.353, 1.413, 15.533], [5.977, 0.678, 14.816], [3.96, 6.37, 15.821], [4.203, 0.32, 14.118], [2.879, 2.694, 12.155], [4.25, 8.772, 18.523], [2.415, 9.217, 20.09], [1.472, 3.053, 15.635], [5.89, 2.363, 18.197], [6.024, 2.179, 15.816], [6.248, 5.512, 14.606], [8.899, 2.625, 12.323], [9.659, 2.344, 16.594], [3.666, 8.094, 14.258], [2.436, 2.355, 18.804], [8.59, 7.894, 15.082], [2.089, 0.404, 15.79], [1.551, 0.207, 12.593], [10.074, 10.117, 15.532], [1.655, 4.129, 13.705], [2.8, 8.155, 16.568], [1.924, 5.518, 15.612], [3.457, 9.681, 15.517], [0.818, 3.604, 18.327]]}, "run_times": ["melt and quench of 2 cells with the learned potential PET-MAD, 64 runs (168 atoms): 2,266 to 6,217 s each on 4 vCPUs (AMD EPYC, Intel Xeon).", "r²SCAN relaxation, 128 runs (168 atoms): 132 to 744 s each on 16 vCPUs (AMD EPYC, Intel Xeon).", "HSE06 single point, 4 runs (168 atoms): 416 to 631 s each on 16 vCPUs (AMD EPYC)."]}